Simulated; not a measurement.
{"material": "amorphous SiO₂/largely crystalline HfO₂ with an oxide layer of 50% Po and 50% Th", "family": "dipole layers between amorphous silica and largely crystalline hafnia", "design": {"dopant": "Th", "codopant": "Po", "share": 50}, "added_cations_1e14_per_cm2": {"Po": 3.63, "Th": 3.63}, "method": "Learned potentials made this structure. NEP89 quenched the two films, and PET-MAD relaxed them, and then, with every mass set to 25 u, melted the middle of the stack at 5000 K, held it at 3200 K for 4.5 ps, cooled it to 1400 K in 9 ps and then to 100 K, and relaxed it. r²SCAN at 500 eV (PAW, Γ point, dipole correction) then relaxed it for up to 12 steps, towards 0.12 eV/Å. Atoms tagged 0 stayed where the potentials put them, and those tagged 2 moved as one body. The undoped stacks' and crystalline oxides' values were calculated beforehand in the DFT code, with the same PAW files. A threshold shift is the vacuum step of a blank, which is the same stack with a layer of HfO₂, less this stack's.", "check_against_measurements": "This method missed its check: for six elements, differences between mean shifts were 0.32 V off, where 0.25 was allowed and predicting no change gives 0.44. That supports a large change's direction, and not its size. The other quantities are unchecked. No measured shift was compared for Po. No measured shift was compared for Th.", "limits": "There is no silicon channel, gate metal or fixed charge, and the layer was put at the interface by hand. The potentials have no explicit long-range electrostatics. PET-MAD's energies favour large dipoles more than r²SCAN's do, so it probably exaggerates differences between layers. The slab's free faces can set its gap. The melt's height is fixed by an assumed volume for each oxide, which the added thickness mostly repeats.", "note": "This is one small glass. Its step scatters from glass to glass by 0.6 to 1.2 V, depending on the layer, so only the mean of many is a prediction. A state's shares are as the DFT code divides it among the atoms, and another division would give other shares.", "zero_of_the_shifts": "The blank only adds HfO₂ to HfO₂, which should shift nothing, yet its vacuum step lies 0.26 ± 0.05 V from that of the stack with no layer, for an unknown cause. So the zero of these shifts is unsure by about that much, and those from the blank were mostly more negative than the measured ones.", "threshold_shift_of_all_cells_V": {"mean": -0.834, "standard_error": 0.07, "cells": 127, "mean_from_the_stack_with_no_layer": -0.569}, "r2SCAN": {"vacuum_step_hafnia_less_silica_eV": -1.596, "slab_gap_eV": 2.038, "highest_filled_state_shares": {"Si": 0.02, "O": 0.86, "Hf": 0.01, "Th": 0.01, "Po": 0.1}, "lowest_empty_state_shares": {"Si": 0.0, "O": 0.46, "Hf": 0.05, "Th": 0.0, "Po": 0.48}, "threshold_shift_V": 0.223, "largest_force_left_eV_per_angstrom": 0.343, "dopants": {"Po": {"effective_coordination_number": 4.0, "oxygen_bond_angstrom": 2.121, "share_of_its_oxygens_on_Si": 0.35, "share_of_its_oxygens_on_Hf": 0.41}, "Th": {"effective_coordination_number": 6.31, "oxygen_bond_angstrom": 2.368, "share_of_its_oxygens_on_Si": 0.35, "share_of_its_oxygens_on_Hf": 0.48}}, "Si_O_Si_bridges": 42, "oxygens_on_one_Si": 12, "O_O_bonds": 0}, "structure_from_the_learned_potentials": {"cell_angstrom": [10.5, 10.5, 30.0], "elements": "Si Si Si O Si O Si O O O O Si Si Si Si O O Si O Si Si O O Si O Si O O Si O O Si O Si O Si Si O Si Si Si O O O O O O O O Si O O O O Si O O O O O O O O O O O O O O O O O O Hf Hf O O O O O O O O O Hf O O O O O O O O Hf O O O Hf O Hf O O Hf O Hf Hf Hf O O O Hf O O Hf Hf O O Hf O O Hf Hf O O O Hf Hf O O Hf Hf O Hf O O O O Hf Hf O O Hf O O O O O Th O O O Th O Po Th O O O Po Po O O Th O O O Po O", "tags": "101111000111011101011101101001101000010001110000010101001001000001010111211112112111222122212111221211221122222222112222112121111211212112121221111111111111111111111111", "positions_angstrom": [[3.081, 7.312, 11.522], [4.583, 10.281, 6.4], [5.568, 5.968, 11.258], [2.708, 0.633, 12.644], [9.559, 8.949, 12.215], [8.935, 6.253, 10.535], [7.96, 3.932, 8.786], [3.571, 0.845, 5.643], [2.392, 4.998, 7.905], [5.025, 2.565, 11.981], [6.04, 6.863, 9.976], [9.335, 4.838, 11.221], [2.43, 1.911, 6.16], [3.55, 10.288, 11.532], [4.374, 3.228, 10.623], [3.253, 0.637, 10.18], [4.439, 0.126, 8.003], [1.272, 3.189, 11.478], [9.932, 1.533, 7.659], [2.006, 6.398, 16.371], [9.657, 1.226, 11.336], [4.561, 6.954, 12.087], [4.771, 2.489, 9.181], [1.364, 7.759, 13.931], [4.861, 4.732, 10.482], [3.667, 1.329, 8.805], [2.98, 6.535, 10.105], [2.744, 3.464, 5.731], [8.448, 7.494, 6.957], [10.176, 10.463, 12.26], [5.048, 10.019, 12.073], [3.612, 7.319, 6.688], [0.406, 4.484, 11.045], [7.721, 10.218, 6.219], [0.664, 5.128, 6.039], [2.115, 6.365, 8.736], [6.062, 6.389, 8.426], [3.439, 6.007, 15.73], [2.249, 4.91, 6.28], [8.604, 1.15, 8.512], [9.87, 1.815, 6.055], [2.754, 3.296, 10.842], [2.076, 6.916, 12.73], [9.982, 8.526, 10.704], [9.361, 3.34, 5.718], [0.924, 1.578, 5.59], [7.606, 2.42, 8.328], [9.434, 7.773, 8.235], [8.337, 8.736, 5.917], [9.853, 7.284, 9.696], [4.711, 6.505, 7.566], [8.338, 3.824, 10.37], [7.852, 10.403, 7.832], [10.385, 8.111, 13.329], [9.651, 4.77, 6.461], [9.295, 4.494, 8.034], [0.654, 6.449, 9.331], [6.132, 10.405, 5.874], [3.072, 6.178, 5.631], [9.025, 4.73, 12.78], [4.128, 8.732, 6.101], [7.008, 7.414, 7.651], [8.808, 6.131, 6.127], [6.715, 4.896, 8.416], [2.352, 7.602, 7.697], [8.022, 8.924, 12.664], [8.712, 0.802, 5.476], [2.826, 8.874, 11.255], [2.51, 1.845, 7.787], [8.852, 0.734, 10.037], [6.546, 5.308, 12.32], [0.492, 1.942, 10.795], [8.647, 1.698, 24.451], [8.792, 7.004, 20.286], [5.613, 1.314, 19.254], [1.395, 0.037, 17.851], [1.988, 1.356, 15.272], [8.617, 3.448, 22.496], [2.086, 8.98, 14.656], [4.972, 3.493, 18.934], [0.962, 8.684, 24.524], [4.394, 8.367, 20.671], [3.893, 1.862, 17.129], [9.935, 5.166, 20.872], [4.771, 5.186, 22.981], [8.65, 8.69, 24.46], [8.614, 10.437, 22.504], [2.356, 5.516, 20.138], [5.891, 3.439, 22.684], [3.401, 1.69, 24.463], [8.62, 6.948, 22.495], [4.888, 10.156, 18.272], [0.647, 6.942, 22.695], [3.498, 3.54, 20.342], [4.407, 1.772, 20.794], [7.325, 1.981, 20.166], [3.402, 8.681, 24.451], [7.361, 6.939, 24.077], [1.834, 3.049, 19.267], [10.027, 5.194, 22.982], [8.776, 2.041, 12.383], [7.31, 9.598, 16.851], [7.355, 3.443, 24.077], [3.368, 6.919, 22.503], [5.243, 6.702, 16.023], [6.418, 8.805, 18.541], [10.027, 8.689, 22.994], [3.361, 10.443, 22.506], [3.362, 3.43, 22.497], [3.4, 5.177, 24.457], [10.027, 1.691, 22.989], [0.96, 1.692, 24.519], [0.957, 5.192, 24.515], [7.358, 10.441, 24.085], [8.682, 10.471, 20.32], [6.729, 1.935, 17.476], [0.639, 3.441, 22.698], [2.112, 10.437, 24.094], [6.211, 8.687, 24.508], [0.64, 10.439, 22.711], [0.677, 4.955, 19.04], [5.87, 5.555, 19.177], [6.206, 5.19, 24.506], [10.351, 6.803, 18.947], [8.647, 5.198, 24.448], [8.139, 0.828, 16.49], [5.314, 3.125, 16.727], [5.212, 7.249, 17.984], [9.837, 3.468, 18.726], [2.11, 6.933, 24.088], [0.48, 1.77, 18.142], [9.335, 0.592, 18.417], [4.77, 1.691, 22.987], [9.77, 8.754, 20.954], [6.208, 1.696, 24.51], [9.876, 1.627, 20.838], [7.428, 1.056, 14.67], [4.778, 8.685, 22.984], [8.681, 3.36, 20.392], [5.886, 10.44, 22.7], [7.871, 4.483, 15.133], [2.111, 3.437, 24.086], [5.893, 6.936, 22.686], [4.754, 5.153, 20.846], [6.812, 7.247, 19.933], [9.808, 10.161, 15.64], [8.525, 8.686, 18.941], [10.208, 8.632, 17.344], [0.96, 6.671, 15.122], [5.333, 3.368, 14.778], [6.707, 7.13, 14.671], [7.134, 3.344, 13.264], [1.434, 5.168, 17.24], [0.126, 1.3, 14.474], [6.225, 9.584, 13.903], [1.35, 2.973, 13.094], [2.009, 7.785, 17.266], [10.042, 2.134, 16.336], [2.602, 7.562, 20.598], [3.495, 2.155, 13.77], [7.666, 4.955, 19.67], [5.868, 5.054, 17.138], [3.299, 10.12, 16.444], [4.574, 0.6, 14.663], [6.703, 10.167, 20.022], [4.859, 8.635, 15.61], [8.605, 6.278, 14.629], [8.937, 7.061, 16.501]]}, "structure_after_r2SCAN": {"cell_angstrom": [10.5, 10.5, 30.0], "elements": "Si Si Si O Si O Si O O O O Si Si Si Si O O Si O Si Si O O Si O Si O O Si O O Si O Si O Si Si O Si Si Si O O O O O O O O Si O O O O Si O O O O O O O O O O O O O O O O O O Hf Hf O O O O O O O O O Hf O O O O O O O O Hf O O O Hf O Hf O O Hf O Hf Hf Hf O O O Hf O O Hf Hf O O Hf O O Hf Hf O O O Hf Hf O O Hf Hf O Hf O O O O Hf Hf O O Hf O O O O O Th O O O Th O Po Th O O O Po Po O O Th O O O Po O", "tags": "101111000111011101011101101001101000010001110000010101001001000001010111211112112111222122212111221211221122222222112222112121111211212112121221111111111111111111111111", "positions_angstrom": [[3.088, 7.356, 11.504], [4.583, 10.281, 6.4], [5.604, 6.0, 11.273], [2.652, 0.599, 12.651], [9.471, 8.951, 12.112], [8.953, 6.226, 10.534], [7.96, 3.932, 8.786], [3.571, 0.845, 5.643], [2.392, 4.998, 7.905], [5.127, 2.537, 11.936], [6.036, 6.884, 9.972], [9.371, 4.808, 11.2], [2.43, 1.911, 6.16], [3.493, 10.307, 11.504], [4.419, 3.228, 10.624], [3.209, 0.697, 10.185], [4.439, 0.126, 8.003], [1.286, 3.163, 11.481], [9.932, 1.533, 7.659], [1.963, 6.39, 16.286], [9.738, 1.21, 11.304], [4.546, 6.949, 12.088], [4.771, 2.489, 9.181], [1.216, 7.936, 13.876], [4.921, 4.731, 10.525], [3.667, 1.329, 8.805], [2.948, 6.501, 10.137], [2.744, 3.464, 5.731], [8.448, 7.494, 6.957], [10.21, 10.403, 12.184], [4.993, 10.06, 12.034], [3.612, 7.319, 6.688], [0.437, 4.453, 11.0], [7.721, 10.218, 6.219], [0.664, 5.128, 6.039], [2.115, 6.365, 8.736], [6.062, 6.389, 8.426], [3.337, 5.897, 15.608], [2.249, 4.91, 6.28], [8.604, 1.15, 8.512], [9.87, 1.815, 6.055], [2.82, 3.313, 10.969], [2.117, 7.14, 12.796], [9.95, 8.528, 10.631], [9.361, 3.34, 5.718], [0.924, 1.578, 5.59], [7.606, 2.42, 8.328], [9.434, 7.773, 8.235], [8.337, 8.736, 5.917], [9.85, 7.254, 9.671], [4.711, 6.505, 7.566], [8.335, 3.806, 10.377], [7.852, 10.403, 7.832], [10.247, 8.04, 13.215], [9.651, 4.77, 6.461], [9.295, 4.494, 8.034], [0.646, 6.42, 9.309], [6.132, 10.405, 5.874], [3.072, 6.178, 5.631], [9.079, 4.687, 12.757], [4.128, 8.732, 6.101], [7.008, 7.414, 7.651], [8.808, 6.131, 6.127], [6.715, 4.896, 8.416], [2.352, 7.602, 7.697], [7.942, 8.968, 12.552], [8.712, 0.802, 5.476], [2.833, 8.889, 11.118], [2.51, 1.845, 7.787], [8.852, 0.761, 10.046], [6.625, 5.416, 12.344], [0.574, 1.906, 10.739], [8.5, 1.802, 24.183], [8.683, 7.081, 20.013], [5.471, 1.409, 18.962], [1.287, 0.089, 17.636], [2.113, 1.55, 15.291], [8.47, 3.553, 22.228], [1.632, 9.321, 14.6], [4.858, 3.735, 18.683], [0.815, 8.788, 24.256], [4.256, 8.435, 20.393], [4.124, 1.876, 17.21], [9.832, 5.253, 20.62], [4.624, 5.29, 22.712], [8.503, 8.795, 24.192], [8.467, 10.542, 22.236], [2.261, 5.628, 19.819], [5.744, 3.544, 22.416], [3.254, 1.795, 24.195], [8.473, 7.053, 22.227], [4.744, 10.14, 18.173], [0.5, 7.047, 22.427], [3.395, 3.654, 20.071], [4.286, 1.896, 20.507], [7.128, 2.139, 19.956], [3.256, 8.786, 24.183], [7.214, 7.044, 23.809], [1.712, 3.131, 19.043], [9.88, 5.299, 22.714], [8.962, 2.03, 12.425], [7.027, 9.759, 16.522], [7.208, 3.548, 23.809], [3.221, 7.024, 22.235], [5.063, 6.787, 15.849], [6.349, 8.896, 18.295], [9.88, 8.794, 22.726], [3.214, 10.547, 22.238], [3.215, 3.535, 22.229], [3.254, 5.282, 24.189], [9.88, 1.796, 22.721], [0.813, 1.797, 24.251], [0.81, 5.296, 24.247], [7.211, 10.546, 23.817], [8.604, 10.545, 20.048], [6.794, 2.115, 17.291], [0.492, 3.546, 22.43], [1.965, 10.542, 23.826], [6.064, 8.792, 24.24], [0.493, 10.544, 22.443], [0.528, 4.988, 18.821], [5.764, 5.714, 18.978], [6.059, 5.295, 24.238], [10.235, 6.849, 18.679], [8.5, 5.303, 24.179], [8.098, 0.911, 16.26], [5.386, 3.301, 16.585], [5.091, 7.37, 17.782], [9.692, 3.524, 18.463], [1.963, 7.038, 23.819], [0.363, 1.839, 17.919], [9.211, 0.695, 18.171], [4.623, 1.796, 22.718], [9.664, 8.845, 20.679], [6.061, 1.801, 24.242], [9.75, 1.726, 20.564], [7.33, 1.199, 14.467], [4.632, 8.79, 22.716], [8.52, 3.439, 20.125], [5.739, 10.545, 22.432], [7.708, 4.525, 14.991], [1.964, 3.542, 23.817], [5.746, 7.04, 22.418], [4.615, 5.295, 20.618], [6.724, 7.398, 19.722], [9.591, 10.135, 15.448], [8.452, 8.757, 18.608], [10.168, 8.589, 17.039], [0.93, 6.892, 15.109], [5.211, 3.407, 14.634], [6.52, 7.246, 14.55], [7.173, 3.272, 13.157], [1.266, 5.144, 17.011], [0.356, 1.08, 14.347], [6.156, 9.638, 13.871], [1.283, 2.924, 13.091], [2.052, 7.726, 17.254], [10.055, 2.094, 16.053], [2.496, 7.635, 20.294], [3.525, 2.207, 13.687], [7.569, 5.106, 19.459], [5.888, 5.225, 16.945], [3.288, 10.277, 16.414], [4.561, 0.694, 14.612], [6.654, 10.295, 19.718], [4.528, 8.651, 15.358], [8.348, 6.306, 14.355], [8.826, 7.11, 16.166]]}, "run_times": ["melt and quench of 2 cells with the learned potential PET-MAD, 64 runs (168 atoms): 4,283 to 6,099 s each on 4 vCPUs (AMD EPYC).", "r²SCAN relaxation, 128 runs (168 atoms): 510 to 3,477 s each on 16 vCPUs (AMD EPYC, Intel Xeon).", "HSE06 single point, 4 runs (168 atoms): 760 to 1,526 s each on 16 vCPUs (AMD EPYC, Intel Xeon)."]}